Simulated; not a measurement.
{"formula": "Rb3PuBr6", "space_group": "P2_1/c", "property": "band gap", "method": {"name": "HSE06, without phonons or spin–orbit coupling", "program": "dft", "known_error": "We have no test on such magnets, and in our tests on four magnetic dioxides of actinides HSE06 missed the measured gap by 0.3 eV on average."}, "notes": ["The least direct gap is taken within one spin.", "Spin–orbit coupling, which is left out, splits a partly filled f shell, and may change this gap markedly.", "Coordinates of k are in the reciprocal axes of the conventional cell.", "The remaining notes are on the crystal's structure and ground state.", "A partly filled 5f shell has several states in r²SCAN, and a calculation can end in one that is up to 0.1 eV per atom above the lowest, with another gap and another ranking of the magnetic orders.", "r²SCAN puts the filled 5f levels of plutonium too high and the empty ones too low, so the real gap may be much wider than r²SCAN's, as it was by 1.5 to 2 eV in our tests of three dioxides.", "r²SCAN+rVV10 can choose the wrong magnetic order, or give one to a crystal that really has none."], "caution": "The crystal's structure or ground state is in some doubt; see the notes after the results.", "structure": {"cell": {"a": 7.82, "b": 8.738, "c": 13.416, "beta": 122.45}, "sites": [["Rb", "2a", 0, 0, 0], ["Rb", "4e", 0.2056, 0.0905, 0.7451], ["Pu", "2d", 0.5, 0, 0.5], ["Br", "4e", 0.1456, 0.1676, 0.4473], ["Br", "4e", 0.271, 0.7169, 0.425], ["Br", "4e", 0.4075, 0.0589, 0.2666]], "relaxed_in": "r²SCAN+rVV10", "starting_structure": "a calculated one from the Alexandria database"}, "values": {"band_gap_eV": 3.61, "gap_type": "indirect, but nearly direct", "valence_top_at": "Γ", "conduction_bottom_at": "zone-boundary point k = (0.5, 0, 0)", "least_direct_gap_eV": 3.62, "least_direct_gap_at": "Γ", "band_gap_with_spin_orbit_eV": null}, "ground_state": {"method": "r²SCAN+rVV10", "program": "dft", "energy_above_hull_meV_per_atom": 32, "band_gap_eV": 1.13, "band_gap_with_spin_orbit_eV": 0.9, "magnetic_order": "ferromagnetic", "kind_of_order_is_decided_in_this_method": false}, "notes_on_the_results": {"notes": ["Both edges belong to the majority spin.", "HSE06 with spin–orbit coupling isn't set up here for magnets. The change that the coupling makes in r²SCAN+rVV10 would leave a gap of 3.38 eV, but what it does to this partly filled shell there needn't hold in HSE06.", "The remaining notes are on the crystal's structure and ground state.", "The ground state's moments on plutonium are the spins alone, without the orbital moments that spin–orbit coupling brings. The real moments on plutonium, and their order, may be quite different, or they may vanish.", "The magnetic order is undecided, since the lowest states are too close to rank with confidence."]}, "run_times": {"this_property": ["HSE06 single point with band energies, 2 runs (20 atoms, 12 k-points, bands at 7 k-points, spin-polarised): 12 to 18 min each on 32 vCPUs (Intel Xeon).", "PBEsol+U single point, 2 runs (20 atoms, 4 k-points, spin-polarised): 29 to 78 s each on 4 vCPUs (Intel Xeon).", "PBEsol+U search for the lowest filling of the orbitals (20 atoms, 4 k-points, spin-polarised, light settings): 2.8 min on 4 vCPUs (Intel Xeon).", "Together these used 16 vCPU-hours."]}}